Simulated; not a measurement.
{"formula": "CoPt12Zn3", "space_group": "P4/mmm", "property": "relaxed structure and formation energy", "method": {"name": "r²SCAN", "program": "our DFT code", "known_error": "On magnetic metals in our tests, it missed measured formation enthalpies by 0.08 eV per atom and volumes by 2% on average. Its competing phases and elements may have used any of our builds. Put on one zero, their energies agreed within 0.13 meV per atom in nine of ten, but about one magnetic run in fifty ended in another state."}, "notes": ["A learned potential took the relaxation's first steps, and DFT finished it. No distortion of lower symmetry was looked for, except any that an order of spins or orbitals brings, so the crystal may be unstable against one.", "The values with spin–orbit coupling rest on a further run, with no atom moved and the spins started along c. All the others leave it out. In our tests on six compounds, our DFT code and VASP differed by 0.01 eV per atom on average in the coupling's effect on the formation energy.", "The hull is built from a list of measured and predicted phases of these elements, in the same method. Most of those were relaxed by a learned potential and then loosely by DFT, which in a few left the potential's cell as it was.", "In our tests the cohesive energies of 22 transition metals missed by 0.4 eV per atom on average, and a compound carries its elements' errors in proportion.", "The states at the Fermi level are averaged over about 0.1 eV.", "A label such as Pt1 counts that element's sites, in the structure's order.", "The formation energy is relative to ferromagnetic fcc Co (lower in r²SCAN than its usual form), fcc Pt and hcp Zn.", "Our list of phases has no other structure of this formula, so none was compared.", "r²SCAN puts the magnetic metals Cr, Fe and Co too low in energy beside many of their compounds, so one that has been made can seem unstable, most of all where that element is among its competing phases. In our tests, the formation energies of CoSb, Co₂P, Zr₂Co, HfCo₂, FeGe, FeSi and Cr₃Si lay about 0.1 to 0.2 eV per atom above measured ones, but those of Pt's alloys with Cr or Fe (CrPt₃, FePt, FePt₃ and Fe₃Pt) lay about as far below.", "r²SCAN can give a metal moments that are too large, or that the real one lacks, and can choose the wrong order."], "structure": {"cell": {"a": 3.885, "c": 15.571}, "sites": [["Co", "1a", 0, 0, 0], ["Pt", "1c", 0.5, 0.5, 0], ["Pt", "1d", 0.5, 0.5, 0.5], ["Pt", "2h", 0.5, 0.5, 0.2486], ["Pt", "4i", 0, 0.5, 0.1229], ["Pt", "4i", 0, 0.5, 0.3744], ["Zn", "1b", 0, 0, 0.5], ["Zn", "2g", 0, 0, 0.2499]], "relaxed_in": "r²SCAN", "before_relaxation": {"source": "a calculated one from the Alexandria database", "space_group": "P4/mmm", "cell": {"a": 3.921, "c": 15.655}, "sites": [["Co", "1a", 0, 0, 0], ["Pt", "1c", 0.5, 0.5, 0], ["Pt", "1d", 0.5, 0.5, 0.5], ["Pt", "2h", 0.5, 0.5, 0.2482], ["Pt", "4i", 0, 0.5, 0.1221], ["Pt", "4i", 0, 0.5, 0.3742], ["Zn", "1b", 0, 0, 0.5], ["Zn", "2g", 0, 0, 0.2496]]}}, "values": {"formation_energy_eV_per_atom": -0.311, "energy_above_hull_meV_per_atom": 0, "cohesive_energy_eV_per_atom": 5.14, "band_gap_eV": 0.0, "states_at_fermi_level_per_eV_per_atom": 0.76, "unenhanced_sommerfeld_coefficient_mJ_per_K2_per_mol_of_atoms": 1.79, "density_g_per_cm3": 18.34, "volume_Å3_per_atom": 14.69, "magnetic_order": "antiferromagnetic", "kind_of_order_is_decided_in_this_method": true, "net_moment_μB_per_formula_unit": 0.0, "formation_energy_with_spin_orbit_eV_per_atom": -0.288, "band_gap_with_spin_orbit_eV": 0.0, "states_at_fermi_level_with_spin_orbit_per_eV_per_atom": 0.84, "dimensions_of_bonding": 3, "is_polar": false, "nearest_neighbours_Å": {"Co–Pt": 2.73, "Pt–Pt": 2.73, "Pt–Zn": 2.74}, "neighbours": {"Co": "12 Pt (8 at 2.73 and 4 at 2.75 Å) [cuboctahedron]", "Pt1": "8 Pt at 2.73 Å and 4 Co at 2.75 Å [cuboctahedron]", "Pt2, Pt3 and Pt5": "4 Zn at 2.74 to 2.76 Å and 8 Pt at 2.75 to 2.76 Å [cuboctahedron]", "Pt4": "2 Co at 2.73 Å, 8 Pt (2 at 2.73, 4 at 2.75 and 2 at 2.76 Å) and 2 Zn at 2.77 Å [cuboctahedron]", "Zn1 and Zn2": "12 Pt at 2.74 to 2.77 Å [cuboctahedron]"}, "shortest_distances_of_other_pairs_Å": {"Co–Co": 3.89, "Zn–Zn": 3.89, "Co–Zn": 3.89}, "lowest_mixture_of_other_formulas": [{"formula": "CoPt9Zn2", "space_group": "P4/mmm", "share_of_atoms": 0.75, "formation_energy_eV_per_atom": -0.294, "structure_is_from": "Alexandria"}, {"formula": "Pt3Zn", "space_group": "Pm-3m", "share_of_atoms": 0.25, "formation_energy_eV_per_atom": -0.364, "structure_is_from": "the Materials Project"}], "energy_above_that_mixture_meV_per_atom": 0}, "notes_on_the_results": {"notes": ["The relaxed crystal is itself among the listed phases, one from Alexandria."]}, "run_times": {"relaxation_and_ground_state": ["The learned potential PET-OMat, first guess at the structure, which DFT may not use (16 atoms): 9 s on 4 vCPUs (Intel Xeon).", "Our DFT code, r²SCAN single point, 4 runs (16 atoms): from 17 s (32 k-points, spin-polarised) to 35 s (243 k-points, light settings) on 4 vCPUs, summing to 1.9 min.", "Our DFT code, r²SCAN single point, 11 runs (spin-polarised): from 10 s (16 atoms, 243 k-points, light settings) to 3.0 min (32 atoms, 576 k-points) on 16 vCPUs, summing to 9.1 min.", "Our DFT code, r²SCAN relaxation, 3 runs (spin-polarised, 4 steps): from 18 s (16 atoms, 196 k-points) to 3.2 min (32 atoms, 576 k-points) on 16 vCPUs (AMD EPYC), summing to 4.2 min.", "Our DFT code, r²SCAN single point with band energies (32 atoms, 576 k-points, bands at 65 k-points, spin-polarised): 1.9 min on 16 vCPUs (AMD EPYC).", "Our DFT code, r²SCAN single point with density of states (32 atoms, 49 k-points, 392-point k-mesh for the density of states, spin-polarised): 30 s on 16 vCPUs (AMD EPYC).", "Our DFT code, r²SCAN+SOC single point with density of states (32 atoms, 49 k-points, 392-point k-mesh for the density of states): 2.4 min on 16 vCPUs (AMD EPYC).", "Together these used 4.9 vCPU-hours."]}}